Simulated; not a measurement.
{"formula": "PdV2O6", "space_group": "C2/c", "property": "phonon spectrum", "method": {"name": "harmonic phonons by finite displacements in r²SCAN", "program": "The DFT code for the forces and phonopy 4.13 for the interpolation, with our own scripts for the force constants and sums", "known_error": "In our tests of r²SCAN on insulators without moments, the highest optical frequency at Γ, without any longitudinal shift, was typically 1.3% from the measured one (91 crystals) and the entropy at 298 K 1.2% (62), with nine in ten within about 6 and 4%, but one soft polar mode was 30% too low."}, "notes": ["The force constants are from frozen waves at 6 distinct wavevectors, on a superlattice that is at least 11 Å across.", "The LO–TO splitting is from Born charges and ε∞ found by perturbation theory with r²SCAN.", "The optical frequencies at Γ are without the shift of the longitudinal modes.", "The sums over the modes are given whether or not the crystal survives to each temperature, and leave out anharmonicity and thermal expansion.", "An instability between the calculated wavevectors could be missed, as could a weak one to a uniform strain.", "The Debye temperature is that of a Debye spectrum with the same mean frequency, and can lie far from the usual one, which rests on the sound waves.", "Wavevectors q are in the reciprocal axes of the conventional cell."], "caution": "Some of these results are doubtful; see the notes after them.", "structure": {"cell": {"a": 10.116, "b": 8.434, "c": 5.916, "beta": 96.75}, "sites": [["Pd", "4e", 0, 0.0607, 0.25], ["V", "8f", 0.1991, 0.4038, 0.2287], ["O", "8f", 0.1351, 0.1081, 0.7385], ["O", "8f", 0.1426, 0.2191, 0.2374], ["O", "8f", 0.1453, 0.4905, 0.9598]], "relaxed_in": "r²SCAN", "starting_structure": "a calculated one from the Alexandria database"}, "values": {"has_imaginary_modes": null, "highest_frequency_cm-1": 990, "optical_frequencies_at_gamma_cm-1": [44, 77, 104, 104, 115, 123, 125, 129, 144, 144, 153, 160, 174, 197, 208, 221, 223, 238, 242, 246, 278, 287, 290, 325, 325, 336, 345, 365, 365, 387, 394, 420, 450, 462, 480, 508, 535, 560, 580, 638, 638, 793, 841, 844, 844, 859, 875, 933, 946, 947, 964], "highest_longitudinal_frequency_at_gamma_cm-1": 986, "frequencies_at_zone_boundary_cm-1": {"q = (1, 0, 0)": [16, 30, 61, 83, 95, 95, 115, 126, 130, 130, 139, 144, 169, 175, 178, 181, 232, 232, 240, 254, 261, 263, 266, 279, 298, 299, 302, 314, 323, 324, 331, 352, 352, 353, 413, 450, 463, 496, 528, 545, 569, 573, 633, 634, 769, 803, 849, 868, 918, 926, 927, 931, 951, 990], "q = (0, 0, 1/2)": [41, 41, 61, 61, 96, 96, 109, 109, 135, 135, 146, 146, 172, 172, 194, 194, 207, 207, 216, 216, 242, 242, 260, 260, 284, 284, 307, 307, 354, 354, 362, 362, 390, 390, 440, 440, 467, 467, 532, 532, 546, 546, 748, 748, 841, 841, 847, 847, 885, 885, 945, 945, 959, 959], "q = (1/2, 1/2, 0)": [45, 51, 60, 70, 71, 100, 108, 108, 114, 119, 129, 138, 158, 176, 187, 189, 197, 229, 230, 233, 253, 255, 264, 268, 294, 296, 304, 313, 330, 332, 342, 345, 380, 388, 431, 435, 467, 487, 524, 536, 565, 576, 635, 636, 790, 810, 847, 855, 896, 920, 932, 943, 962, 983], "q = (1/2, 1/2, 1/2)": [50, 54, 77, 77, 86, 91, 111, 116, 130, 139, 160, 160, 189, 190, 200, 206, 210, 212, 229, 233, 239, 250, 264, 272, 281, 289, 309, 311, 322, 325, 339, 343, 386, 387, 446, 448, 461, 462, 532, 536, 550, 550, 743, 748, 776, 778, 848, 853, 912, 914, 943, 946, 963, 964], "q = (1, 0, 1/2)": [71, 71, 89, 89, 97, 97, 113, 113, 154, 154, 162, 162, 171, 171, 215, 215, 217, 217, 242, 242, 252, 252, 274, 274, 297, 297, 307, 307, 313, 313, 341, 341, 358, 358, 446, 446, 467, 467, 526, 526, 561, 561, 743, 743, 746, 746, 860, 860, 925, 925, 933, 933, 970, 970]}, "dispersion_cm-1": {"(ζ, 0, 0)": {"ζ = 0": [0, 0, 0, 44, 77, 104, 104, 115, 125, 126, 129, 144, 144, 153, 160, 174, 197, 208, 221, 223, 238, 242, 247, 278, 287, 290, 325, 325, 336, 345, 365, 365, 387, 398, 421, 450, 462, 480, 509, 535, 560, 580, 638, 638, 793, 844, 844, 859, 875, 927, 933, 946, 964, 964], "ζ = 1/2*": [12, 50, 67, 70, 87, 103, 111, 116, 127, 128, 134, 144, 152, 157, 166, 167, 225, 231, 233, 234, 241, 242, 259, 276, 289, 291, 322, 326, 336, 341, 342, 344, 373, 378, 429, 437, 465, 487, 527, 534, 563, 578, 635, 636, 788, 810, 846, 867, 899, 924, 930, 943, 949, 984], "ζ = 1": [16, 30, 61, 83, 95, 95, 115, 126, 130, 130, 139, 144, 169, 175, 178, 181, 232, 232, 240, 254, 261, 263, 266, 279, 298, 299, 302, 314, 323, 324, 331, 352, 352, 353, 413, 450, 463, 496, 528, 545, 569, 573, 633, 634, 769, 803, 849, 868, 918, 926, 927, 931, 951, 990]}, "(0, ζ, 0)": {"ζ = 0": [0, 0, 0, 44, 77, 104, 104, 115, 123, 125, 129, 144, 144, 153, 160, 174, 197, 208, 221, 223, 238, 246, 247, 278, 287, 290, 325, 325, 336, 345, 365, 365, 387, 394, 420, 450, 462, 485, 508, 535, 561, 580, 637, 638, 793, 841, 844, 845, 859, 932, 933, 947, 964, 986], "ζ = 1/2*": [44, 48, 65, 74, 79, 98, 107, 116, 125, 127, 134, 140, 148, 157, 182, 185, 198, 199, 236, 245, 250, 257, 257, 275, 291, 301, 303, 312, 331, 346, 358, 360, 365, 366, 417, 450, 466, 491, 518, 541, 565, 576, 635, 635, 784, 819, 845, 859, 885, 926, 932, 939, 963, 988], "ζ = 1": [16, 30, 61, 83, 95, 95, 115, 126, 130, 130, 139, 144, 169, 175, 178, 181, 232, 232, 240, 254, 261, 263, 266, 279, 298, 299, 302, 314, 323, 324, 331, 352, 352, 353, 413, 450, 463, 496, 528, 545, 569, 573, 633, 634, 769, 803, 849, 868, 918, 926, 927, 931, 951, 990]}, "(0, 0, ζ)": {"ζ = 0": [0, 0, 0, 44, 77, 104, 104, 115, 123, 125, 129, 144, 144, 153, 160, 178, 197, 208, 221, 223, 238, 242, 248, 278, 290, 315, 325, 325, 336, 345, 365, 365, 387, 394, 420, 450, 462, 480, 508, 535, 560, 580, 638, 793, 840, 844, 844, 859, 875, 898, 933, 946, 948, 964], "ζ = 1/4*": [17, 29, 44, 54, 92, 105, 114, 115, 127, 137, 147, 148, 150, 153, 169, 176, 193, 212, 223, 226, 230, 247, 248, 272, 281, 314, 317, 319, 336, 352, 364, 364, 388, 393, 426, 454, 455, 477, 512, 536, 554, 567, 680, 784, 840, 844, 845, 853, 878, 894, 939, 946, 950, 963], "ζ = 1/2": [41, 41, 61, 61, 96, 96, 109, 109, 135, 135, 146, 146, 172, 172, 194, 194, 207, 207, 216, 216, 242, 242, 260, 260, 284, 284, 307, 307, 354, 354, 362, 362, 390, 390, 440, 440, 467, 467, 532, 532, 546, 546, 748, 748, 841, 841, 847, 847, 885, 885, 945, 945, 959, 959]}}, "density_of_states": {"bin_width_cm-1": 50, "percent_of_modes": [2, 8, 11, 9, 10, 8, 10, 5, 3, 4, 4, 3, 1, 1, 1, 3, 3, 3, 6, 4]}, "mean_frequency_cm-1": 398, "mean_frequency_by_element_cm-1": {"Pd": 187, "V": 401, "O": 432}, "debye_temperature_of_the_mean_frequency_K": 763, "widest_gap_cm-1": 53, "branch_groups": [{"branches": 34, "range_cm-1": [0, 398], "kinetic_energy_percent": {"O": 63, "V": 21, "Pd": 16}}, {"branches": 4, "range_cm-1": [413, 496], "kinetic_energy_percent": {"O": 83}}, {"branches": 4, "range_cm-1": [508, 580], "kinetic_energy_percent": {"V": 51, "O": 47}}, {"branches": 12, "range_cm-1": [633, 990], "kinetic_energy_percent": {"O": 79, "V": 20}}], "zero_point_energy_meV_per_atom": 74.0, "vibrational_free_energy_meV_per_atom": {"50 K": 74, "100 K": 72, "200 K": 61, "298 K": 44, "600 K": -44, "1000 K": -214}, "vibrational_entropy_J_per_K_mol_atoms": {"50 K": 1.9, "100 K": 5.8, "200 K": 13.7, "298 K": 20.3, "600 K": 34.6, "1000 K": 46.6}, "isochoric_heat_capacity_J_per_K_mol_atoms": {"50 K": 3.5, "100 K": 8.3, "200 K": 14.6, "298 K": 18.1, "600 K": 22.5, "1000 K": 24.0}, "isochoric_specific_heat_at_298_K_J_per_g_K": 0.536, "mean_on_site_force_constant_N_per_m": {"Pd": 319, "V": 712, "O": 253}, "rms_displacement_along_one_axis_at_298_K_Å": null, "rms_displacement_along_one_axis_at_0_K_Å": null, "rms_displacement_by_axis_at_298_K_Å": null}, "ground_state": {"method": "r²SCAN", "program": "dft", "energy_above_hull_meV_per_atom": 21, "magnetic_order": "none"}, "notes_on_the_results": {"notes": ["No mode is imaginary at the wavevectors that were calculated. Between them the interpolation dips to 12i cm⁻¹ in a few modes, which is probably its own error. Calculated directly at q = (1/8, 1/8, 1/8), where it gave 7i, the lowest mode is 16 cm⁻¹.", "The zone's boundary is listed only where a wave doubles the cell. The softest mode there has 56% of its kinetic energy on O and 44% on V. O moves furthest.", "The displacements are unsettled and may be far off, and the sums at 50 to 200 K are less sure than the rest, since they rest on the longest waves, which the interpolation makes too soft.", "A mode at Γ or on the zone's boundary is too soft, beside the calculation's noise, to be sure of its frequency or that it's real.", "The dispersion's lines are in the reciprocal axes of the conventional cell, and run from Γ up to the wave that doubles the primitive cell. A point with * is interpolated, which is least sure for the lowest branches, and can make a real mode imaginary. At ζ = 0 the longitudinal modes have their shift for that direction. Here the interpolation may well make the lowest modes too soft.", "The remaining notes are on the crystal's structure and ground state.", "Learned potentials relaxed some other structures of this formula and put them higher, and DFT didn't calculate them, so one may still be lower.", "In our tests on compounds of Rh, Ir, Pd, Pt or Au with oxygen or a halogen, so narrow a gap in r²SCAN was typically 45 to 65% narrower than HSE06's, which may itself be too wide."]}, "run_times": {"this_property": ["r²SCAN single point, 153 runs: from 16 s (18 atoms, 240 k-points) to 5.6 min (144 atoms, 32 k-points) on 16 vCPUs (AMD EPYC), summing to 4.1 h.", "r²SCAN DFPT permittivity and Born charges with their ground state (18 atoms, 180 k-points, further k-points of its own for the field's response): 75 s on 16 vCPUs (AMD EPYC).", "phonopy, phonon spectrum and thermal properties from given force constants (18 atoms): 5 s on 4 vCPUs (AMD EPYC).", "phonopy, phonon density of states from given force constants (18 atoms): 3 s on 4 vCPUs (AMD EPYC).", "phonopy, phonon dispersion from given force constants (18 atoms): 2 s on 4 vCPUs (AMD EPYC).", "Together these used 67 vCPU-hours."]}}